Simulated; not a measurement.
{"formula": "Cu4Se3Br", "space_group": "Pmn2_1", "property": "band gap", "method": {"name": "HSE06, without phonons or spin–orbit coupling", "program": "dft", "known_error": "In our tests HSE06 closed several narrow gaps, of up to 0.3 eV, and an optical one of 0.75 eV. A zero can also be false where the real crystal has a lower symmetry."}, "notes": ["The calculation keeps the crystal's symmetry, so it could miss a gap that needs orbitals or charges to order, or atoms to pair.", "The remaining notes are on the crystal's structure and ground state.", "r²SCAN binds monovalent Cu in halides too weakly against divalent Cu and the metal, by 0.3 to 0.5 eV for each Cu atom in our tests against measurement. So it makes the real CuCl, CuBr and CuI unstable, and halides with less Cu too stable."], "values": {"band_gap_eV": 0.0}, "structure": {"cell": {"a": 7.593, "b": 6.719, "c": 6.567}, "sites": [["Cu", "2a", 0, 0.1606, 0], ["Cu", "2a", 0, 0.8104, 0.4632], ["Cu", "4b", 0.2369, 0.6578, 0.9614], ["Se", "2a", 0, 0.8284, 0.1074], ["Se", "4b", 0.2489, 0.3385, 0.1066], ["Br", "2a", 0, 0.1586, 0.6097]], "relaxed_in": "r²SCAN", "starting_structure": "a calculated one from the Alexandria database"}, "ground_state": {"method": "r²SCAN", "program": "dft", "energy_above_hull_meV_per_atom": 24, "band_gap_eV": 0.0, "magnetic_order": "none"}, "run_times": {"this_property": ["HSE06 single point with band energies (16 atoms, 54 k-points, bands at 8 k-points): 80 s on 16 vCPUs (Intel Xeon).", "HSE06 single point (16 atoms, 54 k-points): 82 s on 16 vCPUs (Intel Xeon).", "Together these used 43 vCPU-minutes."]}}